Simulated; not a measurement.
{"formula": "LuAg5F8", "space_group": "I-4", "property": "relaxed structure and formation energy", "method": {"name": "r²SCAN", "program": "dft", "known_error": "On oxides and halides in our tests, it missed measured formation enthalpies by 0.07 eV per atom and volumes by 1% on average. Its competing phases and elements may have used any of our builds. Put on one zero, their energies agreed within 0.13 meV per atom in nine of ten, but about one magnetic run in fifty ended in another state."}, "notes": ["A learned potential took the relaxation's first steps, and DFT finished it. No distortion of lower symmetry was looked for, except any that an order of spins or orbitals brings, so the crystal may be unstable against one.", "The hull is built from a list of measured and predicted phases of these elements, in the same method. Most of those were relaxed by a learned potential and then loosely by DFT, which in a few left the potential's cell as it was.", "In our tests the cohesive energies of 22 transition metals missed by 0.4 eV per atom on average, and a compound carries its elements' errors in proportion.", "A label such as Ag1 counts that element's sites, in the structure's order.", "The formation energy is relative to fcc Ag, hcp Lu (ferromagnetic in r²SCAN, unlike the real metal; the moments lower that metal by about 25 meV per Lu atom) and F₂ molecules.", "Our list of phases has no other structure of this formula, so none was compared.", "r²SCAN puts Cu's and Ag's filled d levels too high, so such a compound's gap is typically 1 to 2 eV too narrow, and can close."], "values": {"formation_energy_eV_per_atom": -2.077, "energy_above_hull_meV_per_atom": 11, "cohesive_energy_eV_per_atom": 3.91, "band_gap_eV": 1.1, "gap_is_direct": false, "least_direct_gap_eV": 1.23, "density_g_per_cm3": 7.68, "volume_Å3_per_atom": 13.38, "magnetic_order": "none", "dimensions_of_bonding": 3, "is_polar": false, "nearest_neighbours_Å": {"Lu–F": 2.21, "Ag–F": 2.36}, "neighbours": {"Ag1": "8 F (4 at 2.36 and 4 at 2.92 Å) and 4 Ag at 3.09 Å", "Ag2": "8 F at 2.44 to 2.92 Å and 3 Ag (2 at 2.95 and 1 at 3.09 Å)", "Lu": "8 F (4 at 2.21 and 4 at 2.26 Å) [LuF₈ triangular dodecahedron]", "F1": "1 Lu at 2.26 Å and 5 Ag at 2.36 to 2.92 Å", "F2": "1 Lu at 2.21 Å and 5 Ag at 2.44 to 2.92 Å"}, "shortest_distances_of_other_pairs_Å": {"Ag–Lu": 3.49}, "lowest_mixture_of_other_formulas": [{"formula": "AgF", "space_group": "P6_3/mmc", "share_of_atoms": 0.571, "formation_energy_eV_per_atom": -1.159, "structure_is_from": "our own calculations"}, {"formula": "LuAgF4", "space_group": "Pnma", "share_of_atoms": 0.429, "formation_energy_eV_per_atom": -3.327, "structure_is_from": "our own calculations"}], "energy_above_that_mixture_meV_per_atom": 11}, "structure": {"cell": {"a": 7.179, "c": 7.266}, "sites": [["Ag", "2a", 0, 0, 0], ["Ag", "8g", 0.0917, 0.2511, 0.6674], ["Lu", "2c", 0, 0.5, 0.25], ["F", "8g", 0.0496, 0.3256, 0.9953], ["F", "8g", 0.0705, 0.2132, 0.3347]], "relaxed_in": "r²SCAN", "before_relaxation": {"source": "a guess, made by putting other elements into another crystal's structure, and relaxing or resizing it with learned potentials", "space_group": "I-4", "cell": {"a": 7.161, "c": 7.267}, "sites": [["Ag", "2a", 0, 0, 0], ["Ag", "8g", 0.0948, 0.2532, 0.6638], ["Lu", "2c", 0, 0.5, 0.25], ["F", "8g", 0.0553, 0.3261, 0.9936], ["F", "8g", 0.0717, 0.2111, 0.3313]]}}, "notes_on_the_results": {"notes": ["Through its 8 F, Ag1 shares faces with 8 Ag, edges with 4 Lu, and corners with 8 Ag. Through its 8 F, Ag2 shares faces with 6 Ag and 2 Lu, edges with 4 Ag, and corners with 6 Ag and 2 Lu. Through its 8 F, Lu shares faces with 8 Ag, edges with 4 Ag, and corners with 8 Ag.", "The AgF in the mixture lies 20 meV per atom below a measured form, which is in space group Fm-3m (COD 9008598).", "The relaxed crystal is itself among the listed phases, one built by analogy with a form of TlAg₅F₈.", "No lower state came from starting with parallel or opposed spins.", "The band gap is indirect, from the zone-boundary point k = (0.5, 0.5, 0) to Γ. The least direct gap lies at Γ. Here k is in the reciprocal axes of the conventional cell."]}, "run_times": {"relaxation_and_ground_state": ["The learned potential PET-MAD, first guess at the structure, which DFT may not use (14 atoms): 11 s on 4 vCPUs (Intel Xeon).", "r²SCAN single point, 4 runs (14 atoms): from 14 s (32 k-points, light settings) to 40 s (192 k-points) on 4 vCPUs (Intel Xeon), summing to 2.0 min.", "r²SCAN relaxation (14 atoms, 4×4×4 k-mesh, 5 steps): 25 s on 4 vCPUs (Intel Xeon).", "r²SCAN single point with band energies, 2 runs (14 atoms, 4×4×4 k-mesh): 14 s (bands at 8 k-points) and 27 s (bands at 42 k-points) on 4 vCPUs (Intel Xeon).", "Together these used 13 vCPU-minutes."]}}